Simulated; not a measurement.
{"material": "amorphous Ga₀.₆Al₀.₄O₁.₅ on InP", "family": "amorphous insulators on silicon, germanium and other cubic channels", "design": {"channel": "InP", "host": "Ga", "guest": "Al", "share": 0.4, "nitrogen": 0}, "what": "one periodic stack of amorphous Ga₀.₆Al₀.₄O₁.₅ and InP(001), with two interfaces", "formula": "Al27Ga41In48O114P40", "method": "A stack is periodic, with two abrupt interfaces on InP(001), and has no native oxide, interlayer, hydrogen or fixed charge. Both of the channel's faces end in In. The insulator has just enough extra anions to take the electrons of the faces' cut bonds. The insulator was melted and quenched between the faces by the learned potential PET-MAD, with every mass set to 25 u, under restraints that keep the channel whole, its back bonds free of anions, the anions apart and the film unpolarised. Then r²SCAN relaxed it for up to about eight steps at one k-point, with the channel's inner planes held, and lined up the two sides by the potentials at their atoms. The insulator's edges are medians over 6 cells of the glass alone, which PET-MAD quenched and r²SCAN relaxed. They are from PBE0 with 1/ε∞ of exact exchange, in one snapshot of PET-MAD's zero-point and 300 K vibrations. The channel's edges are HSE06's at r²SCAN's lattice, with the valence edge raised as spin–orbit coupling raises r²SCAN's. The code is our DFT code, but for the channel's lattice and spin–orbit shift and the glass's ε∞, which are VASP's.", "check_against_measurements": {"summary": "This method failed its check, against internal photoemission from one group on 12 channels and photoemission from seven groups on silicon. Between channels, a change in the insulator's conduction edge over the channel's valence edge was 0.68 eV off (root mean square), where 0.5 was allowed and predicting no change gives 0.70. A change of insulator was 0.69 eV off for electrons, against 0.64, and 0.87 for holes, against 0.92. Without silica, both were about twice as far off as predicting no change. Against internal photoemission, the conduction edges of insulators other than silica lay 0.5 eV too low on silicon, on average, and 0.5 eV too high on germanium. Barriers for holes were 0.7 eV too high on average, and Al₂O₃'s and HfO₂'s on silicon 0.9 to 2.3 eV too high. Nine of the alloy channels weren't compared, SiGe among them. The channel's gap, which the barrier for electrons subtracts, is unchecked, as are the density, the permittivity and the bonds.", "properties": {}}, "caveats": ["The potential feels no long-range field, and it sets where the ions near the interface end up, and so the interface's dipole. Melting eight pairs again in r²SCAN moved their mean barriers by up to 0.7 eV, and the standard errors leave that out.", "A stack has a gap if r²SCAN gives it over 0.3 eV at its one k-point. The others are averaged in, and the mean is unsound if they are the majority.", "By our own rule, a cell is partly crystallised if its cations' strongest Bragg peak is over half a perfect crystal's. Glassy ones have 0.15 to 0.4 of it, and some lie between.", "The hybrid's gaps of these glasses can miss those of real films by about 2 eV either way. Silica's is 9.9 eV against a measured 8.9 (Afanas'ev and Stesmans, 2000)."], "this_stack": {"electron_barrier_ev": 1.188, "hole_barrier_ev": 2.867, "r2scan_gap_at_one_k_point_ev": 1.506}, "mean_of_all_stacks": {"electron_barrier_ev": 1.161, "hole_barrier_ev": 2.893, "percent_with_a_gap": 100.0}, "partly_crystallised": false, "strongest_bragg_peak_of_the_cations": 0.168, "mean_atom_of_the_channel_faces": {"bonds_to_insulator_anions": 2.438, "bonds_to_insulator_cations": 0.5, "bonds_along_the_face": 0.0, "share_with_under_four_bonds": 0.0}, "largest_force_left_ev_angstrom": 0.058, "quench_ps": 14.1, "structure_from_learned_potential": {"lattice_angstrom": [[11.81, 0.0, 0.0], [0.0, 11.81, 0.0], [0.0, 0.0, 33.239]], "sites_fractional": [["In", 0.0077, 0.9987, 0.4333], ["In", 0.2575, 0.2256, 0.4453], ["In", 0.0276, 0.5037, 0.4375], ["In", 0.2627, 0.7433, 0.4494], ["In", 0.5046, 0.9748, 0.4404], ["In", 0.7661, 0.2538, 0.4314], ["In", 0.4798, 0.4611, 0.4482], ["In", 0.785, 0.747, 0.4556], ["P", 0.1458, 0.3646, 0.3997], ["P", 0.378, 0.1071, 0.399], ["P", 0.1405, 0.8634, 0.3992], ["P", 0.3801, 0.6124, 0.4042], ["P", 0.6228, 0.3809, 0.398], ["P", 0.8836, 0.1199, 0.3914], ["P", 0.6436, 0.855, 0.4027], ["P", 0.8822, 0.6245, 0.4016], ["In", 0.0081, 0.2563, 0.3541], ["In", 0.2475, 0.997, 0.354], ["In", 0.0013, 0.7509, 0.3559], ["In", 0.2563, 0.5014, 0.355], ["In", 0.5002, 0.2453, 0.3572], ["In", 0.7442, 0.9926, 0.3551], ["In", 0.5032, 0.7448, 0.3581], ["In", 0.7517, 0.5062, 0.3562], ["P", 0.125, 0.125, 0.3109], ["P", 0.375, 0.375, 0.3109], ["P", 0.125, 0.625, 0.3109], ["P", 0.375, 0.875, 0.3109], ["P", 0.625, 0.125, 0.3109], ["P", 0.875, 0.375, 0.3109], ["P", 0.625, 0.625, 0.3109], ["P", 0.875, 0.875, 0.3109], ["In", 0.0, 0.0, 0.2665], ["In", 0.25, 0.25, 0.2665], ["In", 0.0, 0.5, 0.2665], ["In", 0.25, 0.75, 0.2665], ["In", 0.5, 0.0, 0.2665], ["In", 0.75, 0.25, 0.2665], ["In", 0.5, 0.5, 0.2665], ["In", 0.75, 0.75, 0.2665], ["P", 0.125, 0.375, 0.2221], ["P", 0.375, 0.125, 0.2221], ["P", 0.125, 0.875, 0.2221], ["P", 0.375, 0.625, 0.2221], ["P", 0.625, 0.375, 0.2221], ["P", 0.875, 0.125, 0.2221], ["P", 0.625, 0.875, 0.2221], ["P", 0.875, 0.625, 0.2221], ["In", 0.0, 0.25, 0.1776], ["In", 0.25, 0.0, 0.1776], ["In", 0.0, 0.75, 0.1776], ["In", 0.25, 0.5, 0.1776], ["In", 0.5, 0.25, 0.1776], ["In", 0.75, 0.0, 0.1776], ["In", 0.5, 0.75, 0.1776], ["In", 0.75, 0.5, 0.1776], ["P", 0.125, 0.125, 0.1332], ["P", 0.375, 0.375, 0.1332], ["P", 0.125, 0.625, 0.1332], ["P", 0.375, 0.875, 0.1332], ["P", 0.625, 0.125, 0.1332], ["P", 0.875, 0.375, 0.1332], ["P", 0.625, 0.625, 0.1332], ["P", 0.875, 0.875, 0.1332], ["In", 0.9983, 1.0, 0.0861], ["In", 0.2452, 0.256, 0.0881], ["In", 0.0038, 0.4998, 0.0862], ["In", 0.2534, 0.743, 0.0914], ["In", 0.5123, 0.9926, 0.0902], ["In", 0.7614, 0.2403, 0.0887], ["In", 0.5017, 0.4981, 0.0908], ["In", 0.748, 0.7562, 0.0879], ["P", 0.1386, 0.388, 0.0382], ["P", 0.3851, 0.1281, 0.0516], ["P", 0.1247, 0.8604, 0.0481], ["P", 0.3801, 0.6245, 0.0476], ["P", 0.6397, 0.3789, 0.0513], ["P", 0.8757, 0.1291, 0.034], ["P", 0.6488, 0.9002, 0.0411], ["P", 0.8719, 0.628, 0.0441], ["In", 0.0102, 0.2636, 0.9945], ["In", 0.2855, 0.9707, 0.0179], ["In", 0.9833, 0.7613, 0.999], ["In", 0.278, 0.518, 0.9906], ["In", 0.5049, 0.2658, 0.0114], ["In", 0.7314, 0.0777, 0.9728], ["In", 0.5214, 0.7529, 0.0137], ["In", 0.7425, 0.5045, 0.9999], ["O", 0.7099, 0.3443, 0.7187], ["O", 0.4129, 0.6358, 0.5318], ["O", 0.0939, 0.9016, 0.8346], ["O", 0.2634, 0.2102, 0.6251], ["O", 0.6819, 0.3959, 0.9543], ["Ga", 0.6085, 0.7374, 0.5895], ["O", 0.615, 0.628, 0.9831], ["O", 0.1773, 0.8233, 0.9352], ["Al", 0.5837, 0.8793, 0.7033], ["O", 0.03, 0.6652, 0.7099], ["O", 0.382, 0.3087, 0.5731], ["O", 0.0304, 0.4753, 0.4999], ["O", 0.1864, 0.161, 0.5456], ["O", 0.4143, 0.8196, 0.4726], ["O", 0.9405, 0.4263, 0.7236], ["O", 0.5699, 0.1586, 0.9666], ["Al", 0.7337, 0.5074, 0.793], ["O", 0.5353, 0.8196, 0.5494], ["Ga", 0.7078, 0.89, 0.8925], ["O", 0.8528, 0.8167, 0.7019], ["O", 0.3007, 0.9375, 0.8286], ["Ga", 0.9679, 0.5289, 0.9387], ["Al", 0.8805, 0.1509, 0.525], ["O", 0.485, 0.7177, 0.7548], ["Ga", 0.8448, 0.9778, 0.6916], ["Ga", 0.3165, 0.1527, 0.5787], ["O", 0.8963, 0.7324, 0.6259], ["O", 0.9074, 0.2579, 0.7705], ["O", 0.2955, 0.9771, 0.6691], ["Al", 0.2089, 0.1355, 0.9353], ["O", 0.8679, 0.1196, 0.7167], ["O", 0.7198, 0.6438, 0.5667], ["Ga", 0.4619, 0.3387, 0.5271], ["Al", 0.577, 0.6636, 0.8534], ["O", 0.89, 0.3696, 0.4506], ["O", 0.4494, 0.0797, 0.8786], ["O", 0.0718, 0.5391, 0.8961], ["Al", 0.2957, 0.3724, 0.614], ["O", 0.6585, 0.1349, 0.7691], ["Ga", 0.4952, 0.164, 0.9182], ["O", 0.1763, 0.0508, 0.9784], ["Ga", 0.6515, 0.1699, 0.5809], ["O", 0.1695, 0.0224, 0.9027], ["Al", 0.9367, 0.8754, 0.6116], ["O", 0.303, 0.6496, 0.9462], ["Ga", 0.2926, 0.6454, 0.8316], ["O", 0.6876, 0.0356, 0.9119], ["O", 0.381, 0.3265, 0.4786], ["Ga", 0.3422, 0.8444, 0.651], ["O", 0.1262, 0.8822, 0.5248], ["Al", 0.3288, 0.7971, 0.9426], ["Al", 0.2179, 0.4461, 0.783], ["O", 0.8621, 0.997, 0.6338], ["O", 0.5477, 0.4578, 0.508], ["O", 0.4882, 0.3139, 0.7409], ["Ga", 0.4144, 0.4198, 0.7124], ["O", 0.5953, 0.5809, 0.8979], ["O", 0.26, 0.4919, 0.8335], ["Ga", 0.455, 0.8597, 0.8497], ["O", 0.7774, 0.1682, 0.4891], ["O", 0.3433, 0.7162, 0.6897], ["Ga", 0.2263, 0.1917, 0.771], ["O", 0.6007, 0.0194, 0.5839], ["O", 0.1658, 0.6597, 0.5592], ["Ga", 0.1127, 0.5366, 0.5975], ["O", 0.4918, 0.3336, 0.9073], ["Al", 0.2539, 0.2281, 0.6779], ["O", 0.6006, 0.8091, 0.8649], ["O", 0.7157, 0.3878, 0.8795], ["O", 0.8777, 0.8477, 0.5641], ["O", 0.1339, 0.0602, 0.7724], ["Ga", 0.0014, 0.0703, 0.7436], ["O", 0.1513, 0.3798, 0.5884], ["O", 0.8045, 0.1584, 0.5694], ["O", 0.5066, 0.9769, 0.8137], ["O", 0.87, 0.452, 0.8082], ["O", 0.0872, 0.2224, 0.9396], ["Ga", 0.0329, 0.3194, 0.6496], ["O", 0.2958, 0.1503, 0.7212], ["O", 0.7804, 0.1882, 0.8413], ["Al", 0.8113, 0.099, 0.8849], ["O", 0.8254, 0.1849, 0.9316], ["O", 0.5508, 0.0064, 0.5013], ["O", 0.2832, 0.5267, 0.6094], ["O", 0.3403, 0.1768, 0.8052], ["O", 0.5006, 0.6487, 0.6153], ["Al", 0.367, 0.3458, 0.936], ["O", 0.1283, 0.6491, 0.4691], ["Al", 0.9857, 0.3972, 0.7744], ["Al", 0.4954, 0.7349, 0.5065], ["O", 0.1127, 0.2538, 0.6893], ["Ga", 0.8566, 0.1687, 0.6233], ["Ga", 0.9624, 0.9774, 0.838], ["O", 0.4968, 0.8443, 0.6606], ["O", 0.1366, 0.3201, 0.7775], ["O", 0.7135, 0.5774, 0.747], ["O", 0.9728, 0.037, 0.5213], ["Ga", 0.1054, 0.6598, 0.7606], ["Ga", 0.9518, 0.5419, 0.6858], ["Ga", 0.0541, 0.6203, 0.5187], ["Ga", 0.1312, 0.04, 0.5168], ["O", 0.2016, 0.7202, 0.8677], ["O", 0.3703, 0.8585, 0.8974], ["O", 0.2894, 0.8934, 0.7488], ["O", 0.9076, 0.0211, 0.7876], ["Al", 0.6189, 0.2872, 0.7585], ["O", 0.3902, 0.8563, 0.985], ["O", 0.3722, 0.0234, 0.561], ["Ga", 0.16, 0.6609, 0.9189], ["O", 0.4054, 0.3904, 0.9842], ["Ga", 0.4949, 0.6716, 0.6723], ["Ga", 0.1691, 0.8129, 0.575], ["O", 0.6629, 0.6299, 0.8132], ["O", 0.4358, 0.6978, 0.8395], ["Ga", 0.1786, 0.4313, 0.8782], ["O", 0.3405, 0.1995, 0.9387], ["Al", 0.8696, 0.6861, 0.5707], ["O", 0.0078, 0.2075, 0.609], ["Al", 0.1795, 0.9149, 0.7874], ["Al", 0.8011, 0.3412, 0.8399], ["Al", 0.5841, 0.9958, 0.7696], ["O", 0.6374, 0.7269, 0.6971], ["O", 0.9758, 0.5766, 0.5717], ["O", 0.894, 0.8897, 0.4658], ["O", 0.0646, 0.6307, 0.9653], ["Al", 0.6058, 0.4303, 0.9096], ["O", 0.6877, 0.9741, 0.6848], ["O", 0.257, 0.436, 0.9266], ["Ga", 0.6899, 0.6629, 0.9359], ["O", 0.31, 0.4803, 0.7459], ["O", 0.6947, 0.155, 0.6338], ["Ga", 0.954, 0.8699, 0.5167], ["O", 0.8778, 0.2928, 0.6592], ["Ga", 0.683, 0.4939, 0.7012], ["O", 0.9647, 0.0978, 0.8745], ["O", 0.3077, 0.7868, 0.6007], ["O", 0.6329, 0.6748, 0.4884], ["O", 0.575, 0.2262, 0.5369], ["Ga", 0.8561, 0.2858, 0.714], ["Al", 0.6318, 0.7091, 0.757], ["Al", 0.3931, 0.0672, 0.8312], ["O", 0.0702, 0.814, 0.7633], ["Al", 0.9961, 0.8139, 0.7166], ["O", 0.1577, 0.2866, 0.8642], ["O", 0.008, 0.9585, 0.7043], ["Al", 0.3444, 0.0065, 0.7168], ["O", 0.6011, 0.1486, 0.439], ["Ga", 0.0783, 0.2627, 0.5642], ["Ga", 0.0292, 0.2343, 0.8864], ["O", 0.0825, 0.5211, 0.7811], ["O", 0.8225, 0.9508, 0.8616], ["O", 0.92, 0.3959, 0.9644], ["O", 0.8228, 0.5825, 0.942], ["O", 0.4912, 0.9879, 0.7273], ["O", 0.9551, 0.9012, 0.9629], ["O", 0.9147, 0.7045, 0.5126], ["Ga", 0.8076, 0.1413, 0.7889], ["Ga", 0.0888, 0.9517, 0.9465], ["O", 0.6529, 0.866, 0.7563], ["O", 0.9171, 0.3405, 0.8799], ["O", 0.6776, 0.3675, 0.7997], ["O", 0.1454, 0.0917, 0.4649], ["O", 0.5295, 0.519, 0.6895], ["O", 0.3333, 0.3586, 0.6683], ["Al", 0.3488, 0.7505, 0.7425], ["Al", 0.5022, 0.9653, 0.5492], ["Ga", 0.3615, 0.6408, 0.5831], ["Ga", 0.7751, 0.728, 0.6635], ["Ga", 0.6246, 0.1406, 0.4921], ["Al", 0.9054, 0.3953, 0.5022], ["O", 0.6963, 0.8223, 0.6232], ["O", 0.2527, 0.6897, 0.7791], ["O", 0.0813, 0.8829, 0.611], ["O", 0.9665, 0.2727, 0.5261], ["O", 0.7237, 0.8084, 0.9371], ["Ga", 0.6755, 0.5496, 0.5219], ["O", 0.0463, 0.4805, 0.6474], ["Ga", 0.2154, 0.8879, 0.8744], ["O", 0.7986, 0.5672, 0.6712], ["Ga", 0.8122, 0.3401, 0.925], ["Ga", 0.6837, 0.983, 0.6294], ["O", 0.785, 0.4483, 0.5231]]}, "structure_after_r2scan": {"lattice_angstrom": [[11.81, 0.0, 0.0], [0.0, 11.81, 0.0], [0.0, 0.0, 33.239]], "sites_fractional": [["In", 0.0027, 0.0001, 0.4336], ["In", 0.253, 0.2258, 0.4451], ["In", 0.0225, 0.5026, 0.4375], ["In", 0.2549, 0.7443, 0.4493], ["In", 0.4987, 0.9765, 0.4401], ["In", 0.7595, 0.2541, 0.4311], ["In", 0.4744, 0.4624, 0.4481], ["In", 0.7784, 0.7476, 0.4548], ["P", 0.1426, 0.3646, 0.4], ["P", 0.3734, 0.1082, 0.3988], ["P", 0.1356, 0.8653, 0.3996], ["P", 0.3756, 0.6135, 0.4046], ["P", 0.6188, 0.3844, 0.3984], ["P", 0.8797, 0.1212, 0.3916], ["P", 0.6395, 0.8559, 0.4031], ["P", 0.8788, 0.625, 0.4017], ["In", 0.0066, 0.2552, 0.3541], ["In", 0.2451, 0.9958, 0.3538], ["In", 0.9997, 0.75, 0.356], ["In", 0.2547, 0.5003, 0.3551], ["In", 0.4991, 0.2452, 0.3576], ["In", 0.7426, 0.9915, 0.3552], ["In", 0.5013, 0.7438, 0.3583], ["In", 0.7509, 0.5056, 0.3561], ["P", 0.125, 0.125, 0.3109], ["P", 0.375, 0.375, 0.3109], ["P", 0.125, 0.625, 0.3109], ["P", 0.375, 0.875, 0.3109], ["P", 0.625, 0.125, 0.3109], ["P", 0.875, 0.375, 0.3109], ["P", 0.625, 0.625, 0.3109], ["P", 0.875, 0.875, 0.3109], ["In", 0.0, 0.0, 0.2665], ["In", 0.25, 0.25, 0.2665], ["In", 0.0, 0.5, 0.2665], ["In", 0.25, 0.75, 0.2665], ["In", 0.5, 0.0, 0.2665], ["In", 0.75, 0.25, 0.2665], ["In", 0.5, 0.5, 0.2665], ["In", 0.75, 0.75, 0.2665], ["P", 0.125, 0.375, 0.2221], ["P", 0.375, 0.125, 0.2221], ["P", 0.125, 0.875, 0.2221], ["P", 0.375, 0.625, 0.2221], ["P", 0.625, 0.375, 0.2221], ["P", 0.875, 0.125, 0.2221], ["P", 0.625, 0.875, 0.2221], ["P", 0.875, 0.625, 0.2221], ["In", 0.0, 0.25, 0.1776], ["In", 0.25, 0.0, 0.1776], ["In", 0.0, 0.75, 0.1776], ["In", 0.25, 0.5, 0.1776], ["In", 0.5, 0.25, 0.1776], ["In", 0.75, 0.0, 0.1776], ["In", 0.5, 0.75, 0.1776], ["In", 0.75, 0.5, 0.1776], ["P", 0.125, 0.125, 0.1332], ["P", 0.375, 0.375, 0.1332], ["P", 0.125, 0.625, 0.1332], ["P", 0.375, 0.875, 0.1332], ["P", 0.625, 0.125, 0.1332], ["P", 0.875, 0.375, 0.1332], ["P", 0.625, 0.625, 0.1332], ["P", 0.875, 0.875, 0.1332], ["In", 0.9941, 0.0039, 0.0859], ["In", 0.2406, 0.2599, 0.0881], ["In", 0.9991, 0.5037, 0.0862], ["In", 0.2486, 0.7476, 0.0914], ["In", 0.5081, 0.9968, 0.0898], ["In", 0.7578, 0.2431, 0.0883], ["In", 0.4975, 0.5021, 0.0908], ["In", 0.743, 0.7608, 0.0877], ["P", 0.1318, 0.3921, 0.0373], ["P", 0.3802, 0.1327, 0.051], ["P", 0.1188, 0.8634, 0.0474], ["P", 0.374, 0.6278, 0.0472], ["P", 0.6338, 0.3817, 0.0509], ["P", 0.867, 0.1301, 0.0328], ["P", 0.6432, 0.9053, 0.0394], ["P", 0.8639, 0.6302, 0.0439], ["In", 0.9975, 0.2698, 0.9946], ["In", 0.2775, 0.9775, 0.0173], ["In", 0.973, 0.7659, 0.9996], ["In", 0.2683, 0.5232, 0.9907], ["In", 0.4965, 0.2728, 0.0104], ["In", 0.7169, 0.0781, 0.9729], ["In", 0.5117, 0.7588, 0.0131], ["In", 0.732, 0.5086, 0.9995], ["O", 0.6926, 0.3465, 0.7177], ["O", 0.3982, 0.6408, 0.5309], ["O", 0.0771, 0.9059, 0.8344], ["O", 0.2509, 0.2122, 0.6247], ["O", 0.6669, 0.4012, 0.9536], ["Ga", 0.5949, 0.7394, 0.5893], ["O", 0.6032, 0.6314, 0.9828], ["O", 0.1628, 0.8284, 0.9349], ["Al", 0.5674, 0.8814, 0.7036], ["O", 0.0123, 0.6683, 0.71], ["O", 0.3684, 0.3121, 0.5727], ["O", 0.022, 0.4768, 0.5002], ["O", 0.1741, 0.164, 0.5456], ["O", 0.4068, 0.823, 0.4717], ["O", 0.9237, 0.4295, 0.7233], ["O", 0.5563, 0.1615, 0.9659], ["Al", 0.7154, 0.5109, 0.7928], ["O", 0.5241, 0.8221, 0.5488], ["Ga", 0.6913, 0.8949, 0.8919], ["O", 0.8353, 0.819, 0.702], ["O", 0.2835, 0.9425, 0.828], ["Ga", 0.9535, 0.5338, 0.9382], ["Al", 0.869, 0.1527, 0.5252], ["O", 0.4682, 0.7207, 0.7529], ["Ga", 0.8284, 0.9804, 0.6916], ["Ga", 0.3048, 0.156, 0.5784], ["O", 0.8815, 0.7347, 0.6259], ["O", 0.8896, 0.2624, 0.7704], ["O", 0.2818, 0.9822, 0.6685], ["Al", 0.1938, 0.14, 0.935], ["O", 0.8535, 0.1233, 0.7157], ["O", 0.7072, 0.6467, 0.5665], ["Ga", 0.4511, 0.3424, 0.5274], ["Al", 0.5596, 0.6688, 0.8531], ["O", 0.8851, 0.3693, 0.4502], ["O", 0.4325, 0.084, 0.8782], ["O", 0.0565, 0.5431, 0.8954], ["Al", 0.2815, 0.3752, 0.6137], ["O", 0.6425, 0.138, 0.7684], ["Ga", 0.4808, 0.1675, 0.9178], ["O", 0.1644, 0.0555, 0.9783], ["Ga", 0.6388, 0.1706, 0.5808], ["O", 0.1525, 0.0274, 0.9024], ["Al", 0.9232, 0.8772, 0.6119], ["O", 0.2882, 0.6542, 0.9457], ["Ga", 0.2755, 0.6499, 0.8315], ["O", 0.671, 0.0402, 0.911], ["O", 0.3759, 0.3268, 0.478], ["Ga", 0.3262, 0.8481, 0.651], ["O", 0.115, 0.885, 0.5248], ["Al", 0.3142, 0.8015, 0.9424], ["Al", 0.2002, 0.4497, 0.7828], ["O", 0.8464, 0.9977, 0.6338], ["O", 0.5369, 0.4619, 0.5088], ["O", 0.4717, 0.3178, 0.7402], ["Ga", 0.3967, 0.4235, 0.7121], ["O", 0.5796, 0.586, 0.8974], ["O", 0.2433, 0.4965, 0.8329], ["Ga", 0.4386, 0.8655, 0.8499], ["O", 0.7667, 0.1713, 0.4892], ["O", 0.3252, 0.7191, 0.689], ["Ga", 0.2085, 0.1956, 0.7706], ["O", 0.5861, 0.0212, 0.5841], ["O", 0.1533, 0.6632, 0.5589], ["Ga", 0.0988, 0.5393, 0.5974], ["O", 0.4777, 0.3363, 0.9063], ["Al", 0.2385, 0.2301, 0.6774], ["O", 0.5847, 0.814, 0.8638], ["O", 0.6989, 0.3928, 0.8787], ["O", 0.8677, 0.85, 0.5639], ["O", 0.1172, 0.0634, 0.7718], ["Ga", 0.9848, 0.0722, 0.7432], ["O", 0.1366, 0.3821, 0.5888], ["O", 0.7918, 0.1563, 0.5693], ["O", 0.4892, 0.9814, 0.8133], ["O", 0.8519, 0.4568, 0.8078], ["O", 0.0726, 0.2276, 0.939], ["Ga", 0.0173, 0.3225, 0.6494], ["O", 0.2802, 0.1537, 0.721], ["O", 0.7624, 0.1924, 0.841], ["Al", 0.7946, 0.104, 0.8846], ["O", 0.8083, 0.1886, 0.9313], ["O", 0.5413, 0.0099, 0.5014], ["O", 0.2694, 0.5295, 0.6085], ["O", 0.323, 0.1808, 0.8045], ["O", 0.486, 0.6516, 0.6149], ["Al", 0.3532, 0.3496, 0.9353], ["O", 0.1178, 0.652, 0.4686], ["Al", 0.9678, 0.4016, 0.7743], ["Al", 0.485, 0.7371, 0.5059], ["O", 0.0973, 0.2555, 0.6885], ["Ga", 0.843, 0.1696, 0.6235], ["Ga", 0.9461, 0.9821, 0.838], ["O", 0.4806, 0.8472, 0.6608], ["O", 0.1187, 0.3241, 0.7766], ["O", 0.6953, 0.5794, 0.7466], ["O", 0.9629, 0.0402, 0.5201], ["Ga", 0.0886, 0.6638, 0.7607], ["Ga", 0.9356, 0.5448, 0.6855], ["Ga", 0.0427, 0.623, 0.5181], ["Ga", 0.1216, 0.0423, 0.5167], ["O", 0.185, 0.7253, 0.8672], ["O", 0.354, 0.8636, 0.897], ["O", 0.2723, 0.8969, 0.7483], ["O", 0.891, 0.0256, 0.7873], ["Al", 0.6021, 0.2902, 0.7579], ["O", 0.3789, 0.8603, 0.9842], ["O", 0.3594, 0.0271, 0.5595], ["Ga", 0.1451, 0.6652, 0.9187], ["O", 0.3945, 0.3952, 0.983], ["Ga", 0.4785, 0.6754, 0.6722], ["Ga", 0.156, 0.8157, 0.5751], ["O", 0.6442, 0.6341, 0.8125], ["O", 0.4189, 0.7029, 0.8388], ["Ga", 0.163, 0.4351, 0.8778], ["O", 0.3256, 0.2036, 0.9382], ["Al", 0.8571, 0.6889, 0.5707], ["O", 0.9939, 0.2082, 0.6092], ["Al", 0.1631, 0.9191, 0.7875], ["Al", 0.7843, 0.3452, 0.8397], ["Al", 0.5677, 0.9994, 0.7695], ["O", 0.6217, 0.7297, 0.6969], ["O", 0.9633, 0.5803, 0.5716], ["O", 0.8872, 0.8909, 0.4648], ["O", 0.0501, 0.6355, 0.9646], ["Al", 0.5901, 0.4352, 0.9092], ["O", 0.6713, 0.9763, 0.6849], ["O", 0.2443, 0.4404, 0.9252], ["Ga", 0.6761, 0.6672, 0.9356], ["O", 0.2921, 0.4838, 0.7455], ["O", 0.681, 0.1574, 0.6337], ["Ga", 0.9433, 0.8721, 0.5163], ["O", 0.8624, 0.2951, 0.6587], ["Ga", 0.6659, 0.4963, 0.7007], ["O", 0.9478, 0.1034, 0.8737], ["O", 0.295, 0.7908, 0.6003], ["O", 0.6217, 0.6767, 0.4878], ["O", 0.5641, 0.23, 0.5371], ["Ga", 0.8396, 0.2892, 0.7137], ["Al", 0.6146, 0.7114, 0.7569], ["Al", 0.3757, 0.0721, 0.831], ["O", 0.0534, 0.8177, 0.7633], ["Al", 0.9778, 0.8161, 0.717], ["O", 0.1397, 0.2919, 0.8626], ["O", 0.9912, 0.9599, 0.7042], ["Al", 0.3284, 0.0102, 0.7167], ["O", 0.5933, 0.1508, 0.4387], ["Ga", 0.0655, 0.2639, 0.5647], ["Ga", 0.0134, 0.2389, 0.8863], ["O", 0.0649, 0.5249, 0.7809], ["O", 0.806, 0.9554, 0.861], ["O", 0.9056, 0.4005, 0.9636], ["O", 0.8094, 0.5884, 0.9407], ["O", 0.4752, 0.9909, 0.7272], ["O", 0.941, 0.9055, 0.9633], ["O", 0.9029, 0.7067, 0.5121], ["Ga", 0.7911, 0.1457, 0.789], ["Ga", 0.0751, 0.9563, 0.9475], ["O", 0.6356, 0.8683, 0.7565], ["O", 0.9003, 0.3438, 0.8792], ["O", 0.6607, 0.3707, 0.7987], ["O", 0.1415, 0.0912, 0.4647], ["O", 0.5122, 0.5222, 0.6891], ["O", 0.3167, 0.362, 0.668], ["Al", 0.3312, 0.7539, 0.7419], ["Al", 0.4897, 0.9676, 0.5486], ["Ga", 0.3472, 0.6443, 0.5824], ["Ga", 0.7593, 0.73, 0.6634], ["Ga", 0.6137, 0.1449, 0.4919], ["Al", 0.8965, 0.3973, 0.5018], ["O", 0.6812, 0.8244, 0.6232], ["O", 0.236, 0.6938, 0.7788], ["O", 0.0678, 0.8843, 0.6112], ["O", 0.9538, 0.2751, 0.5267], ["O", 0.7069, 0.8135, 0.9364], ["Ga", 0.665, 0.5531, 0.5215], ["O", 0.0296, 0.4837, 0.647], ["Ga", 0.1987, 0.8933, 0.8744], ["O", 0.782, 0.569, 0.6709], ["Ga", 0.7963, 0.344, 0.9247], ["Ga", 0.6679, 0.9848, 0.6297], ["O", 0.7755, 0.4534, 0.5211]]}, "definitions": "The barrier for holes is the channel's valence edge less the insulator's, and that for electrons is the insulator's conduction edge less the channel's. By our own rule, the glass's valence edge passes over one filled level for every 20 anions, which in oxides usually puts it 0.2 to 0.7 eV under the highest, and with nitrogen can put it further. Its conduction edge passes over up to as many empty levels that are spread over fewer than ten atoms.", "run_times": ["r²SCAN and HSE06 on the channel's crystal in our DFT code (8 atoms): 28 s on 16 vCPUs (AMD EPYC).", "melt, quench and vibrations of the glass with PET-MAD, 6 runs (125 atoms): 1,431 to 3,516 s each on 4 vCPUs (AMD EPYC, Intel Xeon).", "r²SCAN relaxation of the glass in our DFT code, 6 runs (125 atoms): 185 to 654 s each on 16 vCPUs (AMD EPYC, Intel Xeon).", "levels of the glass in our DFT code, once with HSE06 and twice with dielectric-dependent PBE0, 6 runs (125 atoms): 289 to 630 s each on 16 vCPUs (AMD EPYC, Intel Xeon).", "melt and quench of the insulator on the channel with PET-MAD, 10 runs (270 atoms): 1,260 to 2,231 s each on 16 vCPUs (AMD EPYC).", "r²SCAN relaxation of the stack in our DFT code, 10 runs (270 atoms): 179 to 487 s each on 16 vCPUs (AMD EPYC, Intel Xeon)."]}